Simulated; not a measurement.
{"formula": "C12H12N10O10S2Zn", "space_group": "P-1", "property": "band gap", "method": {"name": "HSE06, without phonons or spin–orbit coupling, but for the values that name the coupling", "program": "dft"}, "notes": ["The nitrate ion also absorbs light near 4.1 eV, by an excitation within the ion, which a band gap leaves out (in water at 303 nm: Holliman et al., 2017, Sci. Rep. 7, 11105).", "Coordinates of k are in the reciprocal axes of the conventional cell."], "structure": {"cell": {"a": 6.534, "b": 8.744, "c": 9.95, "alpha": 64.37, "beta": 77.02, "gamma": 82.52}, "sites": [["Zn", "1a", 0, 0, 0], ["C", "2i", 0.0341, 0.3672, 0.7294], ["C", "2i", 0.1604, 0.5018, 0.6577], ["C", "2i", 0.163, 1.0003, 0.6709], ["C", "2i", 0.2664, 0.7831, 0.8574], ["C", "2i", 0.2701, 0.3131, 0.8686], ["C", "2i", 0.2847, 0.9034, 0.6057], ["O", "2i", 0.2851, 0.9183, 0.0902], ["O", "2i", 0.3224, 0.0732, 0.2052], ["O", "2i", 0.3487, 0.7985, 0.3193], ["O", "2i", 0.3911, 0.3513, 0.4344], ["O", "2i", 0.4047, 0.4773, 0.1538], ["N", "2i", 0.1048, 0.2512, 0.859], ["N", "2i", 0.1526, 0.9243, 0.8263], ["N", "2i", 0.3106, 0.4666, 0.7474], ["N", "2i", 0.319, 0.9314, 0.2064], ["N", "2i", 0.352, 0.7649, 0.7263], ["H", "2i", 0.1042, 0.6551, 0.3008], ["H", "2i", 0.0844, 0.1208, 0.6159], ["H", "2i", 0.1649, 0.6148, 0.5534], ["H", "2i", 0.2956, 0.6934, 0.9674], ["H", "2i", 0.3303, 0.9152, 0.4904], ["H", "2i", 0.3626, 0.2546, 0.9567], ["S", "2i", 0.4985, 0.5971, 0.717]], "relaxed_in": "r²SCAN+rVV10", "starting_structure": "a measured one from the Crystallography Open Database"}, "values": {"band_gap_eV": 4.98, "gap_type": "indirect", "valence_top_at": "zone-boundary point k = (0, 0, 0.5)", "conduction_bottom_at": "zone-boundary point k = (0.5, 0, 0)", "least_direct_gap_eV": 5.03, "least_direct_gap_at": "zone-boundary point k = (0.5, 0, 0)", "band_gap_with_spin_orbit_eV": 4.98}, "ground_state": {"method": "r²SCAN+rVV10", "program": "dft", "energy_above_hull_meV_per_atom": 444, "band_gap_eV": 3.74, "magnetic_order": "none"}, "notes_on_the_results": {"notes": ["Spin–orbit coupling doesn't change the gap in r²SCAN on this structure, and so is taken not to change HSE06's."], "on_the_method": {"known_error": "In our tests on crystals other than halides to which it gave 4 to 6 eV, HSE06 missed 14 measured band gaps by 0.4 eV on average, nearly always too narrow, and 28 edges of absorption by as much, either way."}}, "run_times": {"this_property": ["HSE06 single point with band energies (47 atoms, 12 k-points, bands at 6 k-points): 37 s on 16 vCPUs (AMD EPYC).", "r²SCAN single point, 2 runs (47 atoms): 12 s (24 k-points) and 16 s (80 k-points) on 16 vCPUs (AMD EPYC).", "r²SCAN single point with band energies, 3 runs (47 atoms, 24 k-points): from 13 s (bands at 30 k-points) to 23 s (bands at 86 k-points) on 16 vCPUs (AMD EPYC), summing to 56 s.", "r²SCAN+SOC single point with band energies (47 atoms, 24 k-points, with a search for the band edges over many further k-points): 39 s on 16 vCPUs (AMD EPYC).", "Together these used 43 vCPU-minutes.", "Of these, the runs added for a study of the band edges with spin–orbit coupling (methods run: r²SCAN, r²SCAN+SOC) used 33 vCPU-minutes.", "A calculation may also rest on runs that weren't added for it."]}}